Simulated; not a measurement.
{"molecule": "Fe(C4H6)(CO)", "what": "The cross section and rate for the ionisation of (butadiene)(carbonyl)iron by electrons, with its polarisability, in the gas", "formula": "C5H6FeO", "ligands": {"C4H6": "butadiene", "CO": "carbonyl"}, "about": "Each species is calculated as one molecule in vacuum, in its lowest form found. Molecules are chosen to fill series, and some have never been made.", "series": ["The ions of M(C4H6)(CO), in the gas", "The ions of Fe(CO)L (L neutral), in the gas", "The ions of Fe(C4H6)(CO)ₙ, in the gas"], "method": {"structure": "The lowest form found of the neutral, a triplet, from starts that the learned potential OrbMol-v2 proposed. It was relaxed in ωB97X-D3(BJ), in PySCF.", "cross_section": "The binary-encounter-Bethe (BEB) model of Kim and Rudd (Phys. Rev. A 50, 3954), a formula with no fitted constant, on the binding and kinetic energies of Hartree–Fock orbitals from PySCF 2.15.1. Those are in def2-TZVP. The level with the largest share (90%) of the orbital that ωB97X-D3(BJ)'s ion lacks is moved to ωB97M-V's vertical ionisation energy, as is any that lies above that, and the others keep Hartree–Fock's energies, which are often too deep. The rates depend strongly on those levels, so they're rougher than the peak. It's the total over all the ions that a collision gives, but leaves out excitation followed by autoionisation. Orbitals of like energies are listed together. Atoms beyond Ne have that basis uncontracted, and SBKJC core potentials, after Huo and Kim (Chem. Phys. Lett. 319, 576). Ionisation from those cores is left out.", "on_G₀W₀'s_levels": "The same sum, on ωB97X-D3(BJ)'s orbitals in that basis, with their binding energies from PySCF's G₀W₀ (density-fitted, by analytic continuation), and with no level moved. Each estimates a band of the photoelectron spectrum, without spin–orbit coupling, though beyond about 20 eV a real band often breaks up into satellites. Levels that DFT puts deeper than 40 eV only keep DFT's energies, and are marked so. A level's make-up is Löwdin's, in the free atoms' orbitals. Each spin has levels of its own, which only roughly stand for the ion's multiplets.", "dipole_and_polarisability": "ωB97M-V without its VV10 term, in PySCF, with all electrons in x2c-TZVPPall and diffuse functions. The polarisability is the electronic part alone, from the dipole in small static fields."}, "checks_against_measurements": ["On 1 measured peak cross section of a transition metal's compound, BEB on Hartree–Fock's levels is off by 0.30 Å² (2.0%), but that is too few to judge. BEB on G₀W₀'s levels is off by 9.7%.", "The rates, and the cross sections away from the peak, aren't checked.", "On 23 measured first photoelectron bands of transition metals' compounds (mostly closed shells), G₀W₀ is off by a mean of 0.25 eV (2.6%) and at most 0.7 eV, which passes the limit of 5% that was set beforehand. Their deeper levels aren't checked.", "On 16 measured polarisabilities (of hydrides, halides, three metallocenes and OsO4), ωB97M-V is off by a mean of 0.31 Å³ (3.6%), which passes the limit of 6% that was set beforehand, as do its trends. It had no case like this one, so this counts as unchecked."], "doubts": ["Some of these results are doubtful; see the notes after them."], "vertical_ionisation_energy_eV": {"ωB97M-V": 7.0, "PBE0-D3(BJ)": 7.09, "r²SCAN-D4": 7.33, "B2GP-PLYP-D3(BJ)": 7.39, "CCSD(T)": 7.19}, "Hartree–Fock_orbitals_[binding_eV,kinetic_eV,electrons]": [[7.6, 70.9, 1], [7.6, 102.2, 1, "moved to the ionisation energy"], [8.2, 37.6, 1], [8.3, 71.2, 1], [11.3, 34.3, 1], [12.4, 49.5, 1], [13.2, 80.8, 1], [13.6, 30.7, 1], [13.9, 54.9, 1], [14.3, 45.7, 1], [14.4, 32.5, 2], [15.0, 63.8, 1], [15.0, 97.2, 1], [15.4, 59.6, 1], [15.8, 30.8, 1], [16.0, 80.1, 1], [16.5, 114.4, 1], [16.6, 150.7, 1], [16.7, 34.2, 1], [17.0, 52.3, 3], [17.5, 127.8, 1], [17.8, 157.7, 1], [18.1, 127.1, 1], [18.7, 26.9, 1], [19.1, 55.0, 1], [19.9, 39.6, 1], [20.1, 34.3, 1], [20.6, 72.1, 1], [21.3, 66.4, 1], [23.3, 38.4, 1], [24.1, 36.6, 1], [27.1, 40.8, 2], [30.4, 39.4, 2], [39.7, 77.3, 2], [68.3, 102.2, 3], [79.8, 105.3, 3], [109.6, 55.7, 1], [119.3, 56.8, 1], [306.4, 435.9, 10], [560.7, 794.4, 2]], "BEB_cross_section_Å²": {"8 eV": 0.0914, "10 eV": 0.638, "12 eV": 1.22, "15 eV": 2.27, "20 eV": 4.81, "30 eV": 9.21, "50 eV": 13.3, "70 eV": 14.6, "100 eV": 14.7, "200 eV": 12.4, "500 eV": 7.68, "1000 eV": 4.78}, "its_peak": {"eV": 86, "Å²": 14.8}, "BEB_rate_coefficient_for_Maxwellian_electrons_m³_per_s": {"kT = 2 eV": {"value": 7e-16, "with_the_methods'_highest_and_lowest_ionisation_energies": [6.5e-16, 7e-16]}, "kT = 3 eV": {"value": 3.9e-15, "with_the_methods'_highest_and_lowest_ionisation_energies": [3.8e-15, 3.9e-15]}, "kT = 5 eV": {"value": 2e-14, "with_the_methods'_highest_and_lowest_ionisation_energies": [2e-14, 2e-14]}, "kT = 10 eV": {"value": 9.7e-14, "with_the_methods'_highest_and_lowest_ionisation_energies": [9.6e-14, 9.7e-14]}}, "on_G₀W₀'s_levels": {"G₀W₀_levels_[binding_eV,kinetic_eV,electrons,make-up]": [[7.1, 140.1, 1, "76% Fe 3d"], [7.2, 148.2, 1, "81% Fe 3d"], [7.5, 64.0, 1, "60% C 2p, 30% Fe 3d"], [7.7, 73.1, 1, "68% C 2p, 22% Fe 3d"], [8.6, 114.0, 1, "55% Fe 3d, 27% C 2p"], [8.9, 163.4, 2, "84% Fe 3d"], [9.6, 175.1, 1, "88% Fe 3d"], [9.7, 41.0, 1, "86% C 2p"], [10.3, 133.5, 1, "64% Fe 3d, 31% C 2p"], [11.9, 38.7, 1, "76% C 2p"], [12.1, 32.0, 1, "78% C 2p"], [13.0, 33.9, 2, "65% C 2p, 29% H 1s"], [13.0, 39.3, 2, "60% C 2p, 30% H 1s"], [14.3, 31.7, 1, "66% C 2p, 29% H 1s"], [14.3, 42.1, 1, "61% C 2p, 26% H 1s"], [14.9, 36.6, 2, "67% C 2p"], [15.0, 51.3, 1, "34% C 2p, 23% C 2s"], [15.1, 58.7, 1, "33% C 2p, 22% O 2p"], [15.4, 54.2, 4, "63% O 2p, 31% C 2p"], [16.8, 29.2, 2, "64% C 2p, 24% H 1s"], [17.7, 35.2, 2, "37% C 2p, 34% H 1s"], [18.5, 68.7, 2, "48% O 2p, 23% C 2s"], [20.6, 37.3, 2, "38% C 2s, 34% C 2p"], [23.0, 41.2, 2, "56% C 2s, 22% C 2p"], [25.6, 40.1, 2, "67% C 2s"], [34.2, 78.5, 2, "58% O 2s"], [60.9, 102.6, 3, "99% Fe 3p", "DFT's"], [64.4, 103.9, 3, "99% Fe 3p", "DFT's"], [96.4, 55.7, 1, "97% Fe 3s", "DFT's"], [99.6, 56.2, 1, "97% Fe 3s", "DFT's"], [280.3, 435.5, 10, "99% C 1s", "DFT's"], [524.8, 793.7, 2, "100% O 1s", "DFT's"]], "BEB_cross_section_Å²": {"8 eV": 0.13, "10 eV": 0.742, "12 eV": 1.57, "15 eV": 3.2, "20 eV": 6.72, "30 eV": 12.1, "50 eV": 16.7, "70 eV": 18.0, "100 eV": 17.9, "200 eV": 14.9, "500 eV": 9.25, "1000 eV": 5.75}, "its_peak": {"eV": 82, "Å²": 18.1}, "BEB_rate_coefficient_for_Maxwellian_electrons_m³_per_s": {"kT = 2 eV": 9.1e-16, "kT = 3 eV": 5.2e-15, "kT = 5 eV": 2.7e-14, "kT = 10 eV": 1.3e-13}, "agreement": "Its first level, at 7.09 eV, is 1% above ωB97M-V's vertical ionisation energy. Its peak is 23% above that on Hartree–Fock's levels, and its rate at kT = 3 eV is 34% above theirs."}, "in_ωB97M-V": {"dipole_moment_D": 1.84, "mean_polarisability_Å³": 14.2}, "atoms_in_ωB97X-D3(BJ)_Å": "Fe 0.000 0.000 0.000; C 0.401 -0.852 -1.878; C 1.596 -0.625 -1.151; C 1.908 0.608 -0.502; C 1.058 1.741 -0.513; H 0.179 -1.868 -2.214; H -0.037 -0.063 -2.501; H 2.203 -1.492 -0.865; H 2.728 0.580 0.225; H 1.308 2.588 0.130; H 0.488 2.008 -1.412; C -1.760 0.303 0.266; O -2.878 0.529 0.370", "notes_on_the_results": {"doubts": ["In ωB97M-V, Fe(C4H6)(CO) is a mixture of spins (⟨S²⟩ is 2.20, against 2.00 for a pure triplet), and no energy is corrected for that.", "In the reference determinant of B2GP-PLYP-D3(BJ), Fe(C4H6)(CO)⁺ at the neutral's structure is a mixture of spins (⟨S²⟩ is 4.19, against 3.75 for a pure quartet), which makes B2GP-PLYP-D3(BJ) less sure."]}, "run_times": ["ωB97X-D3(BJ) relaxations of a neutral species, with its vibrations, and its single points in four functionals and with spin–orbit coupling, and its ions at that structure, its Hartree–Fock orbitals and its dipole in small fields, in PySCF (13 atoms): 1,280 s on 8 vCPUs (AMD EPYC).", "ωB97X-D3(BJ) single points of a neutral and its cation, with the neutral's Hartree–Fock orbitals and G0W0 levels, in PySCF (13 atoms): 357 s on 4 vCPUs (AMD EPYC)."]}